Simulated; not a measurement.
{"formula": "CsRb2Cu3As2", "space_group": "R-3m", "property": "band gap", "method": {"name": "HSE06, without phonons or spin–orbit coupling, but for the values that name the coupling", "program": "dft", "known_error": "In our tests on 80 compounds of Cu or Ag, HSE06 missed the measured gap by 0.35 eV on average, and was usually too narrow."}, "notes": ["Coordinates of k are in the reciprocal axes of the conventional cell."], "structure": {"cell": {"a": 5.994, "c": 20.87}, "sites": [["Cs", "3a", 0, 0, 0], ["Rb", "6c", 0, 0, 0.4111], ["Cu", "9d", 0.5, 0, 0.5], ["As", "6c", 0, 0, 0.2413]], "relaxed_in": "r²SCAN+rVV10", "starting_structure": "a calculated one from the Open Quantum Materials Database"}, "values": {"band_gap_eV": 2.0, "gap_type": "direct", "valence_top_at": "zone-boundary point k = (0, 0.5, 1)", "conduction_bottom_at": "zone-boundary point k = (0, 0.5, 1)", "least_direct_gap_eV": 2.0, "band_gap_with_spin_orbit_eV": 1.99}, "ground_state": {"method": "r²SCAN+rVV10", "program": "dft", "energy_above_hull_meV_per_atom": 0, "band_gap_eV": 1.49, "magnetic_order": "none"}, "notes_on_the_results": {"notes": ["The gap with spin–orbit coupling is HSE06's, less the 0.01 eV that the coupling takes from the gap in r²SCAN on this structure."]}, "run_times": {"this_property": ["HSE06 single point with band energies (8 atoms, 108 k-points, bands at 3 k-points): 31 s on 16 vCPUs (Intel Xeon).", "r²SCAN single point, 2 runs (8 atoms): 5 s (50 k-points) and 11 s (196 k-points) on 4 vCPUs.", "r²SCAN single point with band energies, 3 runs (8 atoms, 50 k-points): from 9 s (bands at 7 k-points) to 23 s (bands at 49 k-points) on 4 vCPUs (Intel Xeon), summing to 48 s.", "r²SCAN+SOC single point with band energies (8 atoms, 50 k-points, with a search for the band edges over many further k-points): 4 s on 16 vCPUs (AMD EPYC).", "Together these used 14 vCPU-minutes.", "Of these, the runs added for a study of the band edges with spin–orbit coupling (methods run: r²SCAN, r²SCAN+SOC) used 5.3 vCPU-minutes.", "A calculation may also rest on runs that weren't added for it."]}}